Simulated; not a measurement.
{"what": "the W 4f and O 1s XPS lines at a defect", "defect": "W in place of Zn", "passivant": "H", "place": "6.2 Å into the amorphous InGaZn₄O₇ from interface 1, amorphous InGaZn₄O₇ under amorphous HfO₂", "stack": "amorphous HfO₂ on amorphous InGaZn₄O₇", "model": "The clean cell has 263 atoms and is 11.0 × 11.0 Å in the plane. It repeats 14 Å of amorphous InGaZn₄O₇ and 12 Å of amorphous HfO₂, with no vacuum. The periodic stack has 14 Å of amorphous InGaZn₄O₇ and 12 Å of amorphous HfO₂, with two abrupt interfaces and no hydrogen. Both glasses were melted and quenched together, with walls to keep their cations from mixing, on the learned potential NEP89, and then annealed on the learned potential PET-MAD, while a restraint kept the layers from polarising along the normal. This one was chosen from 10 that r²SCAN relaxed, by their energies, gaps, built-in fields and odd coordinations. r²SCAN aged it by keeping whichever of 560 local disturbances lowered it, and relaxed its atoms and its period at a fixed area. It is one model of many possible local structures.", "method": "XPS binding energies by ΔSCF in VASP 6.6.1, with plane waves to 420 eV and PAW potentials, in the screened hybrid HSE06, the meta-GGA r²SCAN and the GGA PBEsol, each self-consistent. A binding energy is the total energy with one core electron taken from one atom, less the ground state's, with the atoms held. The valence electrons relax about the hole. The hole is spherical and has no spin, and the other core electrons are frozen, so there are no multiplets, spin–orbit splittings, satellites or widths. The structures were relaxed beforehand in our DFT code's HSE06. The runs have the one k-point (¼, ¼, ¼). The electron leaves the cell, and the hole's periodic images are removed by this study's own solution of Komsa and Pasquarello's model, with the layers' calculated optical permittivities. That leaves a lone hole at its nearest interface, with the thick layer on each side going on for ever, and with any layer of under 8.5 Å between them as it is. No layer has free carriers. The defect has the lowest form that a search found near its site, from starts that were built by rule or proposed by learned potentials. It's named as it was built, and its bonds show what it became. Only a few of the added and near atoms have a hole. Most near ones were picked for a bond to an added atom or for the largest change of their potential in our DFT code, so they aren't typical. Each charge has the spin that a search for lower electronic states found in our DFT code, and keeps it with the hole. Of the charges that stayed at the defect, those given are up to three that HSE06 has lowest as the Fermi level crosses the upper half of the gap of amorphous InGaZn₄O₇, with the one at its top, and the neutral one of a bare O vacancy. None under −4 was tried, and those over +4 only for some impurities and added protons. The defect's own images are removed by that model too, with static permittivities, and its cell is lined up with the clean stack at the far atoms. The PAW files are Ga_d, H, Hf_sv_GW, In_d, O, W_sv_GW and Zn. VASP's warning from BRMIX comes once, as a charged cell's run starts from neutral atoms' densities, and is harmless there. Where mixing didn't settle, a run went on by direct minimisation, and any error from FEXCP is that first try's.", "known_errors": "Against measurements, this study's HSE06 values (r²SCAN's at metals) were off on average by 0.32 eV (28.4%) in 55 shifts of atoms at interfaces or defects (with the right sign in 50 of the 51 of 0.3 eV or more), 0.33 eV (12.1%) in 16 shifts between layers (with the right sign in 16 of the 16 of 0.3 eV or more) and 0.42 eV (42% of a typical shift of 1 eV) in 38 lines counted from another element's or from a metal's Fermi level. Our marks are 25% with nine right signs in ten for each of the first two groups, and 0.5 eV for the third. By those, the first misses. Without GeO₂'s values, whose miss led us to change Ge's PAW file, the first group was 0.29 eV (26.6%) off, and the first misses. 49 more measured values have no calculated one. A measured peak's assignment to a bonding is itself often inferred, and some were measured on another shell, as Ga's and Ge's 3d. Of the shifts in the first two groups, W's 3 were 0.08 eV (22%) off, too small; O's 12 were 0.50 eV (32.1%) off. As a test of the frozen core, HSE06's shifts between gas molecules were set against all-electron ΔSCF in PySCF: W 4f was, in one shift, 0.20 eV (5%) too large; O 1s was, on average over 15 shifts, 0.02 eV (1%) off. In r²SCAN, a cell of twice the area moved six shifts in three clean stacks by up to 0.04 eV (4% of a shift of 1 eV), and a 4 × 4 mesh of k-points by up to 0.01. A shift between two layers includes this model's interface dipole. Its error can only be judged from the band offsets, which have the functional's own error too. Over this study's defects the size checks average 0.02, 0.03 and 0.07 eV at charges 0, ±1 and ±2 (about 9, 3 and 6% of the initial-state changes), though far-reaching forms have none. At ±3 and ±4, where few have one, the correction for the defect's images averages 0.4 eV (25%). No higher charge has one, so those are the least sure. ", "notes": ["With the defect in charge +5, 46 bonds beyond the defect's own atoms have formed or broken, so the changes include a rearrangement of the stack; the far atoms' levels scatter by up to 0.17 eV about the model of its charge (17% of a shift of 1 eV), so the correction and line-up that all its values share are less sure. ", "A hole and its periodic images can pull an empty level under the filled ones, and the lowest state then has electrons in that level, which sudden photoemission need not put there. Where that happened or was likely, or the run didn't settle, the value is instead that of the state which direct minimisation reaches from the ground state's orbitals, with no empty bands, of which VASP warns. That is so in r²SCAN and PBEsol for W264 in charge +5."], "conventions": "A shift is positive where the binding energy is higher, and counts from a layer's mean line in the clean stack: O 1s from that of the amorphous InGaZn₄O₇ and O 1s from that of the amorphous HfO₂. A mean line is that of the layer's regular inner atoms, with their mean initial state and the mean screening of up to three of them. A shift's initial-state part is that of the core's Kohn–Sham level in the ground state, and its final-state part is the rest, which comes from how the hole is screened. Where both layers have an element, each atom's shift counts from the layer in which it lies. No shift between the two layers is given, since this model's interface dipole is probably far from a real stack's. Each binding energy is calculated as a difference from the same line in a gas, and put on an absolute scale by the measured W 4f₇/₂ at 37.92 eV in W(CO)₆ (as given in Chen, Lawrence Berkeley Laboratory preprint LBL-11443, 1980) and O 1s at 539.9 eV in H₂O (as given in Huang, J. Chem. Theory Comput., 20, 7990, 2024). A shift uses no measured value. The valence edge of amorphous InGaZn₄O₇ is its bulk's, at the layer's middle in the clean stack, in each functional's own bands, and a crystal's includes spin–orbit coupling. Its distance from this cell's last filled level is our DFT code's, with r²SCAN's for PBEsol. A measurement from the Fermi level is higher by that level's height over the edge. An IAO charge is an atom's charge in our DFT code's intrinsic atomic orbitals, in HSE06, without the hole. Atoms keep their numbers in the clean stack. A depth counts from the plane that divides two layers, which an interface's own atoms can lie on either side of. Interface 1 is amorphous InGaZn₄O₇ under amorphous HfO₂. Interface 2 is amorphous InGaZn₄O₇ over amorphous HfO₂. Added atoms follow the last. A change is an atom's binding energy with the defect, less its own in the clean stack. Places in Å count from the defect's centre, with z across the layers. In the model of the images the defect is three Gaussian charges of either sign, at that centre and 4 Å above and below it, which add up to its own and are fitted to the far atoms' levels.", "mean_lines_of_the_clean_stack": [{"line": "O 1s", "layer": "amorphous InGaZn₄O₇", "inner_atoms": 44, "of_which_a_hole_counts_in_the_mean": 3, "shift_eV": "the zero", "O 1s binding energy from the valence edge of amorphous InGaZn₄O₇, eV": {"HSE06": 527.89, "r²SCAN": 528.72, "PBEsol": 529.04}, "standard_deviation_of_their_initial_state_shifts_in_PBEsol_eV": 0.29, "slope_of_the_layer's_initial_state_shifts_along_z_in_PBEsol_eV_per_nm": -0.12, "part of the line that is screening by the other layers, in the continuum model, eV": -0.01}, {"line": "O 1s", "layer": "amorphous HfO₂", "inner_atoms": 39, "of_which_a_hole_counts_in_the_mean": 3, "shift_eV": "the zero", "standard_deviation_of_their_initial_state_shifts_in_PBEsol_eV": 0.27, "slope_of_the_layer's_initial_state_shifts_along_z_in_PBEsol_eV_per_nm": 0.15, "part of the line that is screening by the other layers, in the continuum model, eV": 0.01}], "the_same_atoms_in_the_clean_stack": [{"atom": "O140", "place": "6.0 Å into the amorphous InGaZn₄O₇ from interface 1", "bonds_angstrom": {"Zn43": 1.988, "Zn59": 2.039, "In15": 2.218, "In22": 2.295}, "iao_charge": -1.12, "O 1s shift, eV": {"HSE06": -0.47, "r²SCAN": -0.47, "PBEsol": -0.46}, "parts_of_PBEsol's_shift_eV": {"initial_state": -0.29, "final_state": -0.17}}, {"atom": "O100", "place": "5.5 Å into the amorphous InGaZn₄O₇ from interface 1", "bonds_angstrom": {"Ga4": 1.863, "Zn47": 1.983, "In21": 2.112}, "bond_angles_degrees": [105, 124, 130], "iao_charge": -0.97, "O 1s shift, eV": {"HSE06": -0.41, "r²SCAN": -0.41, "PBEsol": -0.41}, "parts_of_PBEsol's_shift_eV": {"initial_state": -0.52, "final_state": 0.11}}], "with_the_defect": [{"net_spin_moment_mu_B": 0, "place": "6.2 Å into the amorphous InGaZn₄O₇ from interface 1", "new_bonds_angstrom": {"Ga6–O238": 1.91, "Ga7–O240": 1.93, "Ga9–O111": 2.22, "Ga9–O217": 1.93, "In15–O98": 2.15, "In21–O137": 2.06, "In21–O143": 2.19, "Zn28–O92": 2.08, "Zn28–O241": 2.12, "Zn31–O104": 1.98, "Zn50–O111": 2.1, "Zn50–O131": 1.89, "Zn52–O226": 2.25, "Zn53–O190": 2.01, "Zn56–O79": 2.06, "Zn59–O92": 2.07, "Zn59–O122": 1.91, "Zn64–O235": 2.05, "O67–W264": 1.95, "O77–Hf182": 2.64, "O94–Hf153": 2.46, "O100–W264": 1.77, "O102–W264": 2.09, "O118–W264": 2.17, "O124–W264": 1.82, "O133–Hf144": 2.41, "O140–H265": 0.98, "Hf171–O202": 2.64, "Hf179–O198": 2.46, "O230–W264": 1.88}, "broken_bonds_angstrom": {"Ga9–O122": 3.59, "Ga9–O241": 3.1, "In14–O143": 2.65, "In15–O140": 3.82, "In21–O100": 3.56, "In21–O123": 3.95, "Zn28–O230": 4.0, "Zn31–O84": 2.65, "Zn32–O92": 3.17, "Zn36–O190": 3.08, "Zn48–O143": 3.35, "Zn50–O240": 3.42, "Zn52–O235": 3.28, "Zn53–O92": 2.71, "Zn59–O124": 3.12, "Zn64–O111": 3.42, "O70–Hf153": 3.01, "O119–Hf171": 3.23, "O131–Hf168": 3.46, "Hf144–O200": 3.12, "Hf157–O250": 2.88, "Hf170–O238": 3.74, "Hf182–O192": 2.97}, "atoms_with_a_hole": [{"atom": "W264", "which": "added", "place": "6.4 Å into the amorphous InGaZn₄O₇ from interface 1", "bonds_angstrom": {"O100": 1.771, "O124": 1.818, "O230": 1.877, "O67": 1.955, "O102": 2.093, "O118": 2.174}, "iao_charge": 2.04, "W 4f₇/₂ binding energy from the valence edge of amorphous InGaZn₄O₇, eV": {"HSE06": 34.36, "r²SCAN": 34.37, "PBEsol": 34.01}}, {"atom": "O140", "which": "bonded to the added H", "place": "5.9 Å into the amorphous InGaZn₄O₇ from interface 1", "bonds_angstrom": {"H265": 0.979, "Zn59": 2.072, "Zn43": 2.121, "In22": 2.23}, "iao_charge": -0.97, "O 1s shift, eV": {"HSE06": 2.08, "r²SCAN": 2.03, "PBEsol": 1.83}, "parts_of_PBEsol's_shift_eV": {"initial_state": 1.22, "final_state": 0.61}, "change_eV": {"HSE06": 2.55, "r²SCAN": 2.5, "PBEsol": 2.3}, "parts_of_PBEsol's_change_eV": {"initial_state": 1.51, "final_state": 0.79}}, {"atom": "O100", "which": "bonded to the added W", "place": "6.6 Å into the amorphous InGaZn₄O₇ from interface 1", "bonds_angstrom": {"W264": 1.771, "Ga4": 1.937}, "bond_angles_degrees": [146], "iao_charge": -0.63, "O 1s shift, eV": {"HSE06": 1.57, "r²SCAN": 1.45, "PBEsol": 1.3}, "parts_of_PBEsol's_shift_eV": {"initial_state": 1.29, "final_state": 0.01}, "change_eV": {"HSE06": 1.98, "r²SCAN": 1.86, "PBEsol": 1.72}, "parts_of_PBEsol's_change_eV": {"initial_state": 1.81, "final_state": -0.09}}], "near_atoms_angstrom": {"O124": [0.08, -0.52, 0.31], "H265": [1.64, 0.1, 0.11], "W264": [-1.64, -0.1, -0.11], "O100": [-1.28, 1.62, -0.34], "O67": [-1.41], "Zn40": [0.42, -2.27, -0.83], "O140": [2.44, 0.62, 0.3], "O230": [-2.03, 0.15, 1.71], "In20": [0.24, -1.64, 2.29], "O122": [0.58, 0.2, 3.01], "Zn59": [1.79, 1.37, 2.12], "O110": [1.92, 0.2, -2.53], "Zn43": [2.27, 1.76, -1.49], "O102": [-3.1, 0.44], "O118": [-3.21, 0.4], "O261": [2.25, -2.22, 1.85], "In22": [3.75], "Zn25": [3.28, -1.18, -2.22], "Ga7": [-3.71, -0.91, 2.19]}, "PBEsol's initial-state changes of the near atoms' lines, with no hole, eV": {"O124 1s": 1.31, "O100 1s": 1.81, "O67 1s": 1.12, "Zn40 2p": 1.27, "O140 1s": 1.51, "O230 1s": 1.44, "In20 3d": 0.55, "O122 1s": -0.03, "Zn59 2p": 0.25, "O110 1s": 1.0, "Zn43 2p": 0.89, "O102 1s": 1.26, "O118 1s": 1.47, "O261 1s": 0.74, "In22 3d": 0.65, "Zn25 2p": 0.75, "Ga7 2p": 0.7}}], "agreement_of_the_functionals_on_the_changes": {"margin": 0.1, "all methods": {"on_each_atom's_sign": {"agree": 2, "disagree": 0}, "on_each_pair's_order": {"agree": 1, "disagree": 0}}, "r²SCAN against HSE06": {"on_each_atom's_sign": {"agree": 2, "disagree": 0}, "on_each_pair's_order": {"agree": 1, "disagree": 0}, "mean_difference": -0.085, "mean_absolute_difference_as_percent_of_the_mean_size": 3.8, "mean_absolute_difference_in_changes_between_atoms_as_percent_of_their_mean_size": 12.3}, "PBEsol against HSE06": {"on_each_atom's_sign": {"agree": 2, "disagree": 0}, "on_each_pair's_order": {"agree": 1, "disagree": 0}, "mean_difference": -0.255, "mean_absolute_difference_as_percent_of_the_mean_size": 11.3, "mean_absolute_difference_in_changes_between_atoms_as_percent_of_their_mean_size": 1.8}}, "median minutes for one hole on 32 CPUs, with each functional starting from the last one's orbitals": {"PBEsol": 7.2, "r²SCAN": 7.7, "HSE06": 80.0}, "run_times": ["single points of the ground state in VASP, in PBEsol, then r²SCAN, then HSE06, 2 runs (263 to 264 atoms): 6,236 to 6,777 s each on 32 vCPUs (AMD EPYC, Intel Xeon).", "single points with a core hole in VASP, in PBEsol, then r²SCAN, then HSE06, 10 runs (263 to 264 atoms): 3,992 to 11,278 s each on 32 vCPUs (AMD EPYC, Intel Xeon).", "single points with a core hole in VASP, in PBEsol, then r²SCAN (264 atoms): 2,508 s on 32 vCPUs (Intel Xeon).", "single points with a core hole and no empty bands in VASP, from PBEsol's ground state, in PBEsol, then r²SCAN (264 atoms): 1,123 s on 32 vCPUs (Intel Xeon)."]}